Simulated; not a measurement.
{"formula": "Tl2Cd2UO6", "space_group": "C2/m", "property": "refractive index and optical absorption", "method": {"name": "r²SCAN by independent particles, moved to HSE06's gap, without excitons, local fields, phonons or spin–orbit coupling", "program": "dft", "known_error": "In our tests on 54 crystals with direct gaps over 1.2 eV, it missed the refractive index measured below the gap by 3% on average, while Abbe numbers were about a quarter too high, and absorption near the edge was often only half the measured."}, "notes": ["With an empty 5f shell, the real absorption can begin far under HSE06's gap. UO₃'s begins about 1 eV under it (Wei et al., Chem. Sci. 16, 6744, 2025), and uranyl salts absorb from 2.5 eV (Skrodzki et al., Sci. Rep. 8, 11629, 2018), though our HSE06 gives UO₂F₂ a gap of 5.0 eV. If p, d or f levels of Tl and uranium form a band edge, spin–orbit coupling mixes them, which can brighten a weak or forbidden transition, though not one that parity forbids, and can shrink the spread between polarisations. r²SCAN misplaces the f levels of uranium, so the transitions from or to them are unreliable.", "The onsets share the error of HSE06's gap. In our three tests on gaps that end in an empty f level, HSE06 without spin–orbit coupling lay 0 to 1.1 eV above the measured optical gap.", "The remaining notes are on the crystal's structure and ground state.", "Where empty 5f levels set the gap, that in r²SCAN can be far narrower than a hybrid functional's, and we haven't tested it against measurement.", "With spin–orbit coupling a gap in r²SCAN is usually too narrow, so it needn't be nearer the real one than the gap without."], "caution": "Some of these results are doubtful; see the notes after them.", "structure": {"cell": {"a": 5.901, "b": 10.017, "c": 6.861, "beta": 108.79}, "sites": [["Tl", "4g", 0, 0.1752, 0], ["Cd", "4h", 0, 0.3365, 0.5], ["U", "2c", 0, 0, 0.5], ["O", "4i", 0.2343, 0, 0.3202], ["O", "8j", 0.2111, 0.1528, 0.6756]], "relaxed_in": "r²SCAN", "starting_structure": "a calculated one from the Alexandria database"}, "values": {"refractive_index_at_long_wavelengths": 2.2, "electronic_permittivity": 4.84, "refractive_index_at_589_nm": 2.29, "refractive_index_at_589_nm_by_polarisation": {"nearly perpendicular to the ab plane": 2.25, "at 9° from a": 2.31, "along b": 2.32}, "birefringence_at_long_wavelengths": 0.056, "birefringence_at_589_nm": 0.067, "abbe_number": 17, "onset_of_direct_absorption_at_1_per_μm_eV": 3.13, "onset_above_band_gap_eV": 0.4, "onset_of_direct_absorption_at_10_per_μm_eV": 3.96, "direct_absorption_at_589_nm_per_μm": 0, "efficiency_of_an_ideal_solar_cell_0.5_μm_thick_by_direct_absorption_percent": 2.7}, "ground_state": {"method": "r²SCAN", "program": "dft", "energy_above_hull_meV_per_atom": 87, "magnetic_order": "none"}, "notes_on_the_results": {"notes": ["Every transition is moved up by 1.26 eV, which makes the least direct gap 2.80 eV, as in HSE06. The band gap in HSE06 is 2.73 eV, and without phonons nothing is absorbed between the two.", "The transition across r²SCAN's least direct gap, at Γ, is forbidden or nearly so: its Kane energy 2|p|²/m is under 0.01 eV. The first transition at that point whose mean Kane energy is 1 eV or more lies 1.76 eV higher.", "Direct absorption that is under 1 per μm, but can still matter in a thick piece, begins at the least direct gap of 2.80 eV.", "Some polarisation reaches 1 per μm at 3.10 eV, and at 3.73 eV all of them do, a spread of 0.63 eV. The first polarisation lies along b and the last perpendicular to the ab plane, 90° apart. In between, the strongest absorption falls back to 1.2 per μm, at 3.58 eV.", "Up to 10 eV, the mean ε₂, smoothed by 0.1 eV, has peaks of 5.4 at 4.6 eV and 6.2 at 7.3 eV.", "Sunlight (AM1.5G) offers 3.7 mA/cm² above the band gap of 2.73 eV, of which a film 500 nm thick on a mirror, with no reflection at its front, absorbs 1.2 by direct transitions. With only the radiative loss of a perfect absorber with that gap, a film's efficiency would be 2.7%.", "Spin–orbit coupling, which is left out, narrows the least direct gap by 0.12 eV, and may move the onsets by as much. The Abbe number would be lower, with the edge so near to blue light."]}, "run_times": {"this_property": ["HSE06 single point with band energies (11 atoms, 48 k-points, bands at 6 k-points): 78 s on 16 vCPUs (Intel Xeon).", "r²SCAN single point with independent-particle optics (11 atoms, 100 k-points, 109 bands, k·p interpolation between the k-points): 77 s on 4 vCPUs (Intel Xeon).", "r²SCAN single point with independent-particle optics (11 atoms, 100 k-points, 1 k-point for the optics, 30 empty bands): 22 s on 4 vCPUs (Intel Xeon).", "Together these used 27 vCPU-minutes."]}}